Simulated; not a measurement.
{"formula": "KEuHgBi", "space_group": "F-43m", "property": "magnetic ordering temperature, exchange couplings and magnons", "method": {"name": "r²SCAN+U (U = 5.4 eV on Eu) linear response, with a classical Monte Carlo", "program": "Our DFT code and UppASD 6.0.2", "known_error": "It gave 0.5 to 2.9 times the measured one, and came within a quarter for none."}, "notes": ["These values belong to the calculated collinear order, which may well not be the real one, and another order would have others.", "The spins are turned slightly, with all the electrons free to relax, and the energy is mapped on E = −Σ J e·e over pairs of unit vectors, so a positive J favours parallel spins.", "The model leaves out anisotropy, which can hold a collinear order against a small gain.", "The Curie–Weiss temperature is much rougher than an ordering temperature, and can have the wrong sign where couplings compete.", "A coupling's neighbours are the number of such pairs that an atom of its first site has, on average.", "With the same couplings, quantum spins S would have mean-field and Curie–Weiss temperatures (S + 1)/S times as large as these classical ones.", "The model leaves out the spins' dipolar energy, which matters where they order at a few kelvin.", "With a U the couplings and magnons may still be too strong. Classical spins order too low, which can hide that in the temperature.", "The values leave out spin–orbit coupling.", "The remaining notes are on the crystal's structure and ground state.", "r²SCAN can make the volume of a compound of divalent Eu 5% too small.", "r²SCAN puts europium's filled 4f states too high, so the real gap may be much wider than r²SCAN's.", "The ground state's two gaps alone don't show whether spin–orbit coupling has inverted the bands.", "r²SCAN+rVV10 can choose the wrong magnetic order, or give one to a crystal that really has none."], "caution": "Some of these results are doubtful; see the notes after them.", "values": {"curie_temperature_K": null, "mean_field_temperature_K": null, "curie_weiss_temperature_K": -22, "model_keeps_the_order": false, "magnon_bandwidth_meV": null, "mean_spins_with_what_they_induce_μB": {"Eu": 7.0}, "chief_couplings": [{"pair": "Eu–Eu", "distance_Å": 5.66, "neighbours": 12, "J_meV": -0.46}, {"pair": "Eu–Eu", "distance_Å": 8.01, "neighbours": 6, "J_meV": 0.02}]}, "structure": {"cell": {"a": 8.01}, "sites": [["K", "4a", 0, 0, 0], ["Eu", "4b", 0.5, 0.5, 0.5], ["Hg", "4c", 0.25, 0.25, 0.25], ["Bi", "4d", 0.75, 0.75, 0.75]], "relaxed_in": "r²SCAN+rVV10", "starting_structure": "a calculated one from the Alexandria database"}, "ground_state": {"method": "r²SCAN+rVV10", "program": "our DFT code", "energy_above_hull_meV_per_atom": 21, "magnetic_order": "ferromagnetic"}, "repeats": [{"of": "the spins' linear response", "report": ["Where the record gives no value, any figure that this repeat has for it isn't a value either.", "Exchange couplings from the energies of collinear orders, by VASP with r²SCAN+U, with the relaxed crystal held. 10 runs were made, in cells of up to 16 atoms. The k-meshes have 16 to 36 points.", "They are fitted to E = −Σ J e·e over pairs of unit vectors, so a positive J favours parallel spins. There are 2 couplings, out to 8.0 Å, which take in those of longer bonds. The fit misses the energies by 0.21 meV per spin, over a range of 4.5. So large a misfit could hide weak couplings that matter, so the results are rough. The spins are Eu 7.0 μB, by the orders' net moments. One of the orders lies 4.4 meV per spin below the ground state's own.", "The chief couplings in meV, each with the first atom's number of such neighbours: Eu–Eu −0.52 (12 at 5.66 Å), +0.13 (6 at 8.01 Å).", "All of one atom's couplings add up to: Eu −5.49 meV.", "Cooled in UppASD, the model ends in another collinear order, 4.2 meV per spin below this order. That gain is 290.7% of the cooled state's energy. In that state the Eu–Eu pairs at 5.66 Å that are parallel in this order have a mean cosine of −0.33.", "In a classical Monte Carlo (UppASD) the cooled state orders at 6.0 K, against 11 K in mean field. Since that state isn't the ground state's order, neither figure counts as a value. The Curie–Weiss temperature is −21 K for these classical spins, and would be (S + 1)/S times that for quantum spins S with the same magnons."], "run_times": {"this_calculation": ["UppASD, classical Heisenberg Monte Carlo temperature scan with the model's ground state (1 spin and 9 couplings per cell, supercells of some thousands of spins): 39 s on 16 vCPUs (AMD EPYC)."]}}], "notes_on_the_results": {"notes": ["Europium's couplings are weak, so they can be sensitive to the PAW data, to the U, and to the orbitals on which that acts, which here are orthogonalised pseudo-atomic ones.", "In this calculation it is an insulator.", "All of one atom's couplings add up to: Eu −5.69 meV. The model fades them out between 7 and 14 Å, and each sum is of the faded ones, though the chief couplings are given whole.", "Cooled in UppASD, the model ends in another collinear order, 3.8 meV per spin below this order. In that state the Eu–Eu pairs at 5.66 Å that are parallel in this order have a mean cosine of −0.33, and the Eu–Eu pairs at 9.81 Å that are parallel in this order have a mean cosine of −0.33.", "In a classical Monte Carlo (UppASD) the cooled state orders at 2.9 K, against 7.4 K in mean field. Since that state isn't the collinear order that was calculated, neither of its temperatures is given as a value. Couplings from small turns may not hold so far from the calculated order, so they suggest only that turning some spins would lower it.", "The response is on a k-mesh of 216 points, with a smearing of 0.05 eV."]}, "run_times": {"this_property": ["Our DFT code, r²SCAN+U single point (4 atoms, 5×5×5 k-mesh, spin-polarised, light settings): 10 s on 4 vCPUs (Intel Xeon).", "Our DFT code, r²SCAN+U single point with exchange couplings (4 atoms, 6×6×6 k-mesh, spin-polarised): 4.0 min on 4 vCPUs (Intel Xeon).", "UppASD, classical Heisenberg Monte Carlo temperature scan with the model's ground state (1 spin and 43 couplings per cell, supercells of some thousands of spins): 1.9 min on 2 vCPUs (AMD EPYC).", "Together these used 21 vCPU-minutes."]}}